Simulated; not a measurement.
{"formula": "Mn3V(PO4)6", "space_group": "R3", "property": "magnetic moments under pressure", "method": {"name": "r²SCAN+U (U = 1.7 eV on Mn and 1 eV on V), from cells of slightly less and more volume with the shape and atoms relaxed, at 0 K", "program": "dft", "known_error": "In our tests of r²SCAN on three strongly magnetic metals, the net moment's fall with pressure was within 12% of the measured one in two of them, but three times too small in YFe₂, and in 29 crystals whose d ln m/d ln V was 1 or more, another meta-GGA found no magnetic order in half, and typically differed by a factor of two in the rest."}, "notes": ["The remaining notes are on the crystal's structure and ground state.", "r²SCAN+U can choose the wrong magnetic order, or give one to a crystal that really has none."], "caution": "Some of these results are doubtful; see the notes after them.", "values": {"log_moment_slope_with_log_volume": 0.23, "hydrostatic_bulk_modulus_GPa": 72.1}, "structure": {"cell": {"a": 8.129, "c": 21.41}, "sites": [["Mn", "3a", 0, 0, 0], ["Mn", "3a", 0, 0, 0.2139], ["Mn", "3a", 0, 0, 0.5069], ["V", "3a", 0, 0, 0.7212], ["P", "9b", 0.0015, 0.2858, 0.6087], ["P", "9b", 0.0026, 0.7211, 0.1108], ["O", "9b", -0.019, 0.8076, 0.7704], ["O", "9b", 0.0884, 0.2207, 0.264], ["O", "9b", 0.0822, 0.2172, 0.5562], ["O", "9b", 0.0065, 0.8134, 0.0487], ["O", "9b", 0.1985, 0.7473, 0.8304], ["O", "9b", 0.1478, 0.4798, 0.3366], ["O", "9b", 0.1374, 0.4991, 0.6141], ["O", "9b", 0.2016, 0.7549, 0.1229]], "relaxed_in": "r²SCAN+U (U = 1.7 eV on Mn and 1 eV on V)", "starting_structure": "a calculated one from the Materials Project"}, "ground_state": {"method": "r²SCAN+U", "program": "dft", "energy_above_hull_meV_per_atom": 56, "magnetic_order": "ferrimagnetic", "kind_of_order_is_decided_in_this_method": false}, "notes_on_the_results": {"notes": ["With 2% less and more volume (steps of 0.02 in ln V), and the shape and atoms relaxed, in the same magnetic order, the pressure changes by +1.50 and −1.39 GPa, which is a bulk modulus of 72.1 GPa. Each 1% of volume changes a by 0.31% and c by 0.38%.", "The integral of the spin density's size, which is 0.31 μB per atom, changes by −0.44% when squeezed and by +0.47% when stretched, so d ln m/d ln V is 0.23. The net moment doesn't change.", "Its elastic constants didn't settle whether the structure is mechanically stable, and these results are for it with its symmetry kept.", "The remaining notes are on the crystal's structure and ground state.", "The crystal's relaxation moved far from the starting structure.", "The magnetic order is undecided, since the lowest states are too close to rank with confidence.", "The ground state's Fermi level lies less than 0.1 eV below a gap of about 1.8 eV, with 1 hole between them for every 34 atoms. A functional without exact exchange, or a high symmetry, can spread out a carrier that the real crystal traps.", "The crystal comes out as a metal with its U, which suits insulators: a U favours moments, and an order of charges or orbitals that would open a gap can be missed."]}, "run_times": {"this_property": ["r²SCAN+U relaxation in a fixed cell, 11 runs (34 atoms, 6×6×6 k-mesh, spin-polarised): from 5.3 min (6 steps) to 26 min (10 steps) on 16 vCPUs, summing to 2.4 h."]}}